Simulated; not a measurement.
{"formula": "MgAl2SiN4", "space_group": "I-42m", "property": "point defect", "of": {"defect": "Li on Mg's site"}, "method": {"name": "HSE06 supercell at one k-point, with the atoms held where r²SCAN left them after a search in PBEsol, and corrected for its size", "program": "VASP 6.6.1, with our DFT code for the band gap and the permittivities, and pydefect 0.10.1 for the correction", "known_error": "Only two deep acceptors' levels were checked, which were 0.06 and 0.13 eV deeper than measured; it binds localised holes less deeply than our study in r²SCAN, by up to 2 eV in the widest gaps."}, "notes": ["Charges from +1 to −1 were calculated, in a supercell of 80 atoms whose images lie 9.5 Å apart. There, at one mean-value k-point, away from Γ, VASP relaxed eight defect structures with PBEsol, and then, with r²SCAN, the best at each charge that the defect held. A relaxation stops, often at its first step in the second functional, once it is predicted to gain under 4 meV more in the first or 8 meV in the second, and that gain is counted. One that runs out of steps may have up to 50 meV left. The size correction (after Kumagai and Oba) uses a static permittivity of 7.8 to 8.6 by axis.", "Only the nearest neighbours are listed, so longer bonds may be left out.", "The remaining notes are on the crystal's structure and ground state.", "The gap in r²SCAN is typically 20 to 30% too narrow, by our tests."], "caution": "Some of these results are doubtful; see the notes after them.", "structure": {"cell": {"a": 4.466, "c": 8.417}, "sites": [["Mg", "2a", 0, 0, 0], ["Al", "4d", 0, 0.5, 0.25], ["Si", "2b", 0, 0, 0.5], ["N", "8i", 0.2211, 0.2211, 0.3737]], "relaxed_in": "r²SCAN", "starting_structure": "a calculated one from the Alexandria database"}, "values": {"host_band_gap_eV": 4.48, "stable_charges": [0, -1], "further_charges_may_be_stable": true, "transition_levels": [{"charges": "0/-1", "above_valence_band_eV": 1.05, "below_conduction_band_eV": 3.43}]}, "ground_state": {"method": "r²SCAN", "program": "our DFT code", "energy_above_hull_meV_per_atom": 43, "magnetic_order": "none"}, "notes_on_the_results": {"notes": ["VASP then ran HSE06 on three of the defect's structures and on the perfect cell, with the atoms held. Those are the states that were stable in r²SCAN or might become so, and the hybrid hasn't tested any other charge. The valence-band top is the perfect cell's highest level, moved by r²SCAN's step from its k-point to the true top, and the gap of 4.5 eV is HSE06's by our DFT code.", "As the Fermi level rises through the gap, the defect's charge goes from 0 to −1. (0/−1) lies 1.05 eV above the valence-band top and 3.43 eV below the conduction-band bottom. No positive state was found to be stable in the gap (but no starting structure put a second hole into the first one's distortion).", "Counting from the valence-band top, the study from r²SCAN's energies, in the same gap, has (0/−1) at 1.39 eV. That study's energy at a charge of 0 isn't plain r²SCAN's, whose self-interaction tends to spread a carrier. The trapped hole's energy is taken from its orbital, as calculated in the same structure without that carrier.", "At a charge of −1, it has 4 N at 2.06 Å, where Mg had 4 N at 2.06 Å. At a charge of 0, with one unpaired electron and 65% of the atoms' spin on one N, it has 4 N at 1.99 to 2.36 Å, where Mg had 4 N at 2.06 Å.", "With self-interaction taken out, the study in r²SCAN traps a hole 1.39 eV from the valence-band top, at a charge of 0. Methods can differ by half an eV or more on such a carrier, even on one structure.", "HSE06 often makes so wide a gap too narrow, by a few tenths of an eV or, in the widest, by over 2 eV, so levels may lie further from one edge or both than is given, and one just inside the true gap may be missed."]}, "run_times": {"this_property": ["Our DFT code, r²SCAN single point (8 atoms, 5×5×5 k-mesh): 6 s on 4 vCPUs (AMD EPYC).", "Our DFT code, HSE06 single point with band energies (8 atoms, 75 k-points, bands at 4 k-points): 20 s on 16 vCPUs (AMD EPYC).", "Our DFT code, r²SCAN single point with band energies (8 atoms, 245 k-points, bands at 4 k-points): 7 s on 4 vCPUs (AMD EPYC).", "Our DFT code, r²SCAN DFPT Γ-point phonons, permittivity and Born charges with their ground state (8 atoms, 5×5×5 k-mesh, further k-points of its own for the field's response): 16 s on 4 vCPUs (Intel Xeon 6975P-C).", "pydefect, finite-size charge corrections, 13 runs: 2 to 4 s each on 4 vCPUs (AMD EPYC), summing to 36 s.", "Its runs, timed or not, include those on the perfect crystal, and the semilocal search for the defect's structures."]}}